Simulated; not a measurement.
{"material": "amorphous Ge₁₆Se₈₄", "nominal_atomic_percent": {"Ge": 16.0, "Se": 84.0}, "how_its_cells_were_made": "A learned potential (a NEP) cooled 6 melts of about 100 atoms (starting temperature 1200 K) at 0.7 K/ps, under 0.3 GPa, and another, PET-MAD, annealed them. VASP, in r²SCAN+rVV10 without spin, then relaxed each glass's atoms and volume at 0 K. The melts were cooled under a load, which was chosen to bring six trial glasses near their measured densities. So fast a quench leaves more disorder than a real glass has, and the composition may really crystallise or unmix.", "cells": 6, "density": {"method": "The volume that VASP's r²SCAN+rVV10 gave after the learned potential's quench.", "known_error": "It was about 4% under the measured density in 32 chalcogenide glasses and films.", "g_per_cm3": 4.19}, "thermal_conductivity": {"method": "Calculated by the harmonic theory of Allen and Feldman, in r²SCAN+rVV10 without spin, by our plane-wave PAW DFT code. That relaxed each cell's atoms again at its volume, to 0.003 eV/Å, and found its force constants by perturbation theory, at 300 eV and Γ. They were interpolated to 4×4×4 wavevectors, with the long-ranged forces of the Born charges. A mode's diffusivity sums its couplings to the others by the heat flux, and we gave that sum's delta function a Gaussian's standard deviation of 0.36 to 0.37 meV, which is four spacings of the lower half of the modes. The modes have Bose–Einstein statistics, and the structure is frozen at every temperature. Anharmonicity, the long free paths of sound waves, any electrons' heat and a film's interfaces are left out.", "known_error": "It usually reads low, and it failed its check on changes. For about 35 chalcogenide glasses and films at room temperature, it gave a median of about 0.75 of the measured value, and 0.6 to 1.15 for eight in ten. Most bulk selenides read about 0.7, as did Ge₂Sb₂Te₅, the best-measured film, while one laboratory's films and two Te-rich glasses mostly read high. It followed the changes among bulk Ge–Ga–Se glasses, but among like tellurides it did worse than assuming none. Other temperatures are unchecked, and many such glasses soften or crystallise below 600 K.", "numerical_tests": "In tests on about ten chalcogenide cells, another k-point moved the value at 300 K by up to 4%, and the recommended 500 eV by about 1% at most. Leaving out the Born charges' forces lowered it by 2 to 6%. VASP's force constants, with our own sum, gave 7% more in one cell. Twice the atoms moved GeSe₂'s by −1 ± 3%.", "at_300_k_w_per_m_k": 0.13, "its_standard_error_over_the_cells": 0.003, "by_cell_at_300_k_w_per_m_k": {"1": 0.131, "2": 0.145, "3": 0.123, "4": 0.125, "5": 0.129, "6": 0.126}, "thermal_diffusivity_at_300_k_mm2_per_s": 0.102, "by_temperature_w_per_m_k": {"100 K": 0.118, "150 K": 0.125, "200 K": 0.127, "250 K": 0.129, "300 K": 0.13, "400 K": 0.131, "500 K": 0.131, "600 K": 0.131}}, "minimum_thermal_conductivity": {"method": "Cahill and Pohl's formula, for comparison, with the speeds of sound from Voigt's averages of VASP's r²SCAN+rVV10 elastic constants. For those a learned potential proposed how the ions follow a strain.", "known_error": "It reads high. For about 35 chalcogenides, the value at 300 K was a median 1.3 times the measured one, and 1.1 to 2.1 for eight in ten. Such cells' Young's moduli average about 14% under the measured ones, so the speeds are probably a little low.", "longitudinal_and_transverse_speeds_km_per_s": [1.99, 1.06], "at_300_k_w_per_m_k": 0.23, "at_high_temperature_w_per_m_k": 0.23}, "thermodynamics": {"method": "Our harmonic sums over the same r²SCAN+rVV10 modes of our DFT code, at constant volume.", "known_error": "They weren't checked against measurements. They leave out anharmonicity, expansion, the glass transition and the configurational entropy.", "heat_capacity_j_per_g_k": {"100 K": 0.222, "150 K": 0.264, "200 K": 0.285, "250 K": 0.296, "300 K": 0.303, "400 K": 0.31, "500 K": 0.314, "600 K": 0.316}, "vibrational_entropy_at_300_k_j_per_k_and_mole_of_atoms": 42.5, "zero_point_energy_mev_per_atom": 26.5}, "vibrations": {"method": "Our sums over the same harmonic r²SCAN+rVV10 modes and Allen–Feldman diffusivities of our DFT code, with the cells pooled. A participation ratio is 1 where all atoms share a mode's energy equally.", "known_error": "They weren't checked against measurements. In four cells of various glasses, VASP's wavenumbers agreed within about 5 cm⁻¹ (root mean square). So small a cell describes the lowest band poorly, and overstates a localised mode's participation ratio.", "columns": ["per cent of the modes", "their mean diffusivity in mm²/s", "per cent of the conductivity at 300 K", "their mean participation ratio at Γ", "per cent of the infrared intensity at Γ, by the Born charges of every cell"], "by_wavenumber_per_cm": {"0 to 20": [3.8, 0.369, 14.6, 0.42, 0.1], "20 to 40": [10.2, 0.241, 25.2, 0.47, 0.5], "40 to 60": [10.9, 0.181, 20.3, 0.45, 1.1], "60 to 80": [10.3, 0.138, 14.5, 0.43, 1.9], "80 to 100": [10.0, 0.097, 9.8, 0.41, 3.2], "100 to 120": [8.5, 0.072, 6.1, 0.35, 2.9], "120 to 140": [6.3, 0.043, 2.7, 0.25, 2.3], "140 to 160": [1.4, 0.01, 0.1, 0.12, 0.3], "160 to 180": [0.1, 0.003, 0.0, 0.04, 0.0], "180 to 200": [4.3, 0.01, 0.4, 0.09, 4.0], "200 to 220": [2.6, 0.006, 0.1, 0.07, 2.5], "220 to 240": [5.6, 0.013, 0.7, 0.09, 9.4], "240 to 260": [7.3, 0.022, 1.5, 0.15, 28.5], "260 to 280": [10.2, 0.028, 2.5, 0.18, 24.0], "280 to 300": [5.8, 0.02, 1.0, 0.12, 11.8], "300 to 320": [2.7, 0.012, 0.3, 0.09, 7.1], "320 to 340": [0.2, 0.003, 0.0, 0.05, 0.2]}}, "dielectric_response": {"method": "Perturbation theory in r²SCAN+rVV10 by our DFT code, on one shifted k-point, with the ions' part from the harmonic modes at Γ. One soft mode can dominate that part in a cell, so these are medians over every cell.", "known_error": "These weren't checked against measurements, and defect levels in a quenched cell's gap can inflate them. In 99 chalcogenide cells the electronic constant was a median 6% above that of a method in VASP, and the static one 9%. In cell 1, the program warned that the k-points may be too few for this response.", "electronic_dielectric_constant": 6.82, "static_dielectric_constant": 8.67, "mean_born_charges_e": {"Ge": 2.33, "Se": -0.44}}, "run_times": ["r²SCAN+rVV10 relaxation, perturbation theory with a field and Allen–Feldman sums in our DFT code, 6 runs (100 atoms): 820 to 1,273 s each on 16 vCPUs (AMD EPYC)."]}